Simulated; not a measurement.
{"formula": "Sc5Co2As", "space_group": "I4/mcm", "property": "relaxed structure and formation energy", "method": {"name": "r²SCAN", "program": "dft", "known_error": "On magnetic metals in our tests, it missed measured formation enthalpies by 0.08 eV per atom and volumes by 2% on average. Its competing phases and elements may have used any of our builds. Put on one zero, their energies agreed within 0.13 meV per atom in nine of ten, but about one magnetic run in fifty ended in another state."}, "notes": ["A learned potential took the relaxation's first steps, and DFT finished it. No distortion of lower symmetry was looked for, except any that an order of spins or orbitals brings, so the crystal may be unstable against one.", "The hull is built from a list of measured and predicted phases of these elements, in the same method. Most of those were relaxed by a learned potential and then loosely by DFT, which in a few left the potential's cell as it was.", "In our tests the cohesive energies of 22 transition metals missed by 0.4 eV per atom on average, and a compound carries its elements' errors in proportion.", "The states at the Fermi level are averaged over about 0.1 eV.", "A label such as Sc1 counts that element's sites, in the structure's order.", "The formation energy is relative to hcp Sc (ferromagnetic in r²SCAN, unlike the real metal; the moments lower that metal by about 40 meV per Sc atom), ferromagnetic fcc Co (lower in r²SCAN than its usual form) and black As (not its usual form).", "Our list of phases has no other structure of this formula, so none was compared.", "r²SCAN puts the magnetic metals Cr, Fe and Co too low in energy beside many of their compounds, so one that has been made can seem unstable, most of all where that element is among its competing phases. In our tests, the formation energies of CoSb, Co₂P, Zr₂Co, HfCo₂, FeGe, FeSi and Cr₃Si lay about 0.1 to 0.2 eV per atom above measured ones, but those of Pt's alloys with Cr or Fe (CrPt₃, FePt, FePt₃ and Fe₃Pt) lay about as far below.", "r²SCAN can give a metal moments that are too large, or that the real one lacks, and can choose the wrong order."], "values": {"formation_energy_eV_per_atom": -0.498, "energy_above_hull_meV_per_atom": 64, "cohesive_energy_eV_per_atom": 4.56, "band_gap_eV": 0.0, "states_at_fermi_level_per_eV_per_atom": 0.82, "unenhanced_sommerfeld_coefficient_mJ_per_K2_per_mol_of_atoms": 1.93, "density_g_per_cm3": 4.62, "volume_Å3_per_atom": 18.77, "magnetic_order": "antiferromagnetic", "kind_of_order_is_decided_in_this_method": true, "net_moment_μB_per_formula_unit": 0.0, "dimensions_of_bonding": 3, "is_polar": false, "nearest_neighbours_Å": {"Co–Co": 2.25, "Sc–Co": 2.67, "Sc–As": 2.87}, "neighbours": {"Sc1": "4 Co at 2.67 Å, 8 Sc at 3.14 Å and 2 As at 3.36 Å", "Sc2": "3 Co (2 at 2.74 and 1 at 2.78 Å), 2 As at 2.87 Å and 10 Sc at 3.14 to 3.65 Å", "Co": "1 Co at 2.25 Å and 8 Sc (2 at 2.67, 4 at 2.74 and 2 at 2.78 Å)", "As": "10 Sc (8 at 2.87 and 2 at 3.36 Å)"}, "lowest_mixture_of_other_formulas": [{"formula": "ScCo", "space_group": "Pm-3m", "share_of_atoms": 0.5, "formation_energy_eV_per_atom": -0.295, "structure_is_from": "the Materials Project"}, {"formula": "Sc7As3", "space_group": "I4/mcm", "share_of_atoms": 0.417, "formation_energy_eV_per_atom": -0.996, "structure_is_from": "the Materials Project"}, {"formula": "Sc", "share_of_atoms": 0.083}], "energy_above_that_mixture_meV_per_atom": 64}, "structure": {"cell": {"a": 6.683, "c": 13.447}, "sites": [["Sc", "4c", 0, 0, 0], ["Sc", "16l", 0.1679, 0.6679, 0.1429], ["Co", "8h", 0.3808, 0.8808, 0], ["As", "4a", 0, 0, 0.25]], "relaxed_in": "r²SCAN", "before_relaxation": {"source": "a calculated one from the Alexandria database", "space_group": "I4/mcm", "cell": {"a": 6.75, "c": 13.087}, "sites": [["Sc", "4c", 0, 0, 0], ["Sc", "16l", 0.1657, 0.6657, 0.1413], ["Co", "8h", 0.3721, 0.8721, 0], ["As", "4a", 0, 0, 0.25]]}}, "notes_on_the_results": {"notes": ["The relaxed crystal is itself among the listed phases, one from Alexandria."]}, "run_times": {"relaxation_and_ground_state": ["The learned potential PET-OMat, first guess at the structure, which DFT may not use (16 atoms): 7 s on 4 vCPUs (AMD EPYC).", "r²SCAN single point, 4 runs (16 atoms): from 15 s (147 k-points, light settings) to 44 s (147 k-points, spin-polarised, light settings) on 4 vCPUs (AMD EPYC), summing to 2.1 min.", "r²SCAN single point, 9 runs (spin-polarised): from 15 s (16 atoms, 147 k-points, light settings) to 69 s (32 atoms, 144 k-points) on 16 vCPUs, summing to 5.6 min.", "r²SCAN relaxation, 2 runs (spin-polarised): 46 s (16 atoms, 147 k-points, 8 steps) and 53 s (32 atoms, 64 k-points, 5 steps) on 16 vCPUs (AMD EPYC).", "r²SCAN single point, 2 runs (32 atoms, 64 k-points, spin-polarised, light settings): 4.7 to 5.6 min each on 16 vCPUs (AMD EPYC).", "r²SCAN single point with band energies (32 atoms, 144 k-points, bands at 63 k-points, spin-polarised): 1.7 min on 16 vCPUs (AMD EPYC).", "Together these used 5.3 vCPU-hours."]}}